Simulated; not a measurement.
{"molecule": "LaOF", "what": "How fluorooxolanthanum ionises, takes up an electron and breaks into ions, in the gas", "formula": "FLaO", "about": "Each species is calculated as one molecule in vacuum, in its lowest form found. Molecules are chosen to fill series, and some have never been made.", "series": ["The ions of MOF, in the gas", "The ions of La(O)X, in the gas", "Ions by the loss of O from MOF, in the gas", "Ions by the loss of O from La(O)X, in the gas", "Ions by the loss of F from MOF, in the gas", "Ions by the loss of X from La(O)X, in the gas"], "method": {"program": "PySCF 2.15.1, with density fitting. Our own code converges most of its orbitals, by direct minimisation, moves the atoms, and does some of its sums in a faster order.", "structures": "Relaxed in ωB97X-D3(BJ) and def2-TZVP (def2-SVP on C and H past 12 atoms), with core potentials beyond Kr, and with diffuse s and p functions for an anion. Differences of its forces gave the harmonic vibrations. Hirshfeld's charges and spins rest on spherical, spin-restricted Hartree–Fock atoms in their ground configurations, with fractional fillings.", "search": "A neutral's shapes, conformers and spins were searched with the learned potential OrbMol-v2, and then with DFT. Each ion was relaxed in its likely spins, first in def2-SVP, from the neutral's structure, from forms that the potential proposed and, with up to 8 atoms, from stretched and bent ones. It's the lowest form that any start reached, even if its bonds changed. Other isomers weren't searched for, and may lie lower.", "energies": "Differences of single points on those structures, with all electrons and scalar relativity (X2C), in x2c-TZVPPall with diffuse s, p and d functions (on H, x2c-TZVPall with a diffuse s). Each electronic state is the lowest found in ωB97X-D3(BJ), and the other methods start from it. Open shells are unrestricted, and so is a singlet where that was found to lower it. The main method is ωB97M-V, whose VV10 term is added after convergence, and B2GP-PLYP is a double hybrid. Each species has the spin that is lowest in ωB97M-V, unless all three other functionals put another lower. PBE0, and r²SCAN more so, tend to spread a hole or an extra electron too widely, which makes such ions too stable. An anion counts only if it holds its electron, in ωB97M-V and at its own structure, since the energy of one that doesn't depends on the basis.", "CCSD(T)": "On BHandHLYP's determinant of the same state, in x2c-QZVPPall with diffuse s to f functions (on H, x2c-TZVPPall with diffuse s and p). The empty orbitals are cut to the natural ones with fillings over about 10⁻⁴, and MP2 adds the rest. The valence is correlated, with the outer core of groups 1 to 12 and the filled d shell of groups 13 and 14. It isn't extrapolated to a complete basis.", "shared_terms": "Every method's value includes the same spin–orbit shift, from two-component X2C with Boettger's screening, in a split-valence basis, with 30% exact and 70% non-collinear Slater exchange, whose spin part is scaled where a transition metal's spin would otherwise change. In tests that scaling itself lowered a state by up to 0.14 eV (2% of an ionisation energy), and which states had it isn't recorded. The shift can also miss much of a degenerate level's lowering, which matters most in small radicals of heavy metals. Adiabatic values and thresholds are for 0 K, with the same unscaled zero-point energies. Vertical ones have none. An affinity is positive where the anion lies below the neutral.", "neutrals_whose_search_was_refined_in_PBE0-D3(BJ)_in_dft": ["LaF"]}, "checks_against_measurements": ["On 24 measured vertical ionisation energies of transition metals' compounds (d⁰ and d¹⁰ halides and oxides, metallocenes and two carbonyls), ωB97M-V is off by a mean of 0.22 eV (2.3%), which passes the limit of 5% that was set beforehand, as do its trends. It had no case like this one, so this counts as unchecked.", "On 23 measured adiabatic ionisation energies of transition metals' compounds (small oxides, carbonyls, Cp compounds and three monofluorides), ωB97M-V is off by a mean of 0.22 eV (2.9%), which passes the limit of 5% that was set beforehand, as do its trends. It had no case like this one, so this counts as unchecked.", "On 36 measured adiabatic electron affinities of transition metals' compounds (mostly oxides and carbonyls, with only two halides), ωB97M-V is off by a mean of 0.20 eV (9.8%), which passes the limit of 12% that was set beforehand, as do its trends. It had no case like this one, so this counts as unchecked.", "On 14 measured vertical detachment energies (two thirds of them of metal halides' closed-shell anions), ωB97M-V is off by a mean of 0.13 eV (2.7%), but that is too few to judge. It gave no value for 1 more. Its mean signed error is -2.0%, and its largest is 0.22 eV. Its differences between related molecules are 17% off, and 5 of the 5 that are clearly not zero have the right sign. The other methods' mean errors are PBE0-D3(BJ) 11.1% on 14, r²SCAN-D4 15.0% on 14, B2GP-PLYP-D3(BJ) 5.4% on 14, CCSD(T) 1.2% on 14.", "On 16 measured thresholds of dissociative ionisation (of halomethanes, three hydrides and three carbonyls), ωB97M-V is off by a mean of 0.25 eV (2.1%), which passes the limit of 3% that was set beforehand, as do its trends. It had no case like this one, so this counts as unchecked.", "Vertical affinities and the other thresholds have no check of their own."], "check_of_the_search": "120 of these molecules, of up to 25 atoms, were drawn at random and calculated again from other starts, with twice the search. Of 63 main-group ones, 59 kept their ionisation energies and adiabatic affinity within 0.05 eV (about 0.5% of an ionisation energy), and in 1 a value changed by over 0.2 eV or only one search found the ion. Of 57 with a transition metal, 54 kept their ionisation energies and adiabatic affinity within 0.05 eV (about 0.5% of an ionisation energy), and in none a value changed by over 0.2 eV or only one search found the ion.", "check_in_a_second_code": "Psi4 1.11 repeated ωB97M-V's single points for 56 small molecules drawn at random, from its own first guess and with no search for the electronic state. Of 99 adiabatic ionisation energies and affinities, 88 agree within 0.02 eV (about 0.2% of an ionisation energy, or 1% of an affinity), and 9 differ by over 0.1 eV. In 8 of those Psi4's total energies are the higher, as they would be if it stopped in a higher state. The median difference is 0.3 meV. ", "doubts": ["Some of these results are doubtful; see the notes after them."], "ionisation": {"vertical_ionisation_energy": {"eV": {"ωB97M-V": 8.81, "PBE0-D3(BJ)": 8.81, "r²SCAN-D4": 8.78, "B2GP-PLYP-D3(BJ)": 9.02, "CCSD(T)": 9.03}, "agreement": "They agree on its sign, and span 0.25 eV (3% of ωB97M-V's).", "of_which_eV": {"spin–orbit": 0.0}}, "adiabatic_ionisation_energy": {"eV": {"ωB97M-V": 8.44, "PBE0-D3(BJ)": 8.45, "r²SCAN-D4": 8.47, "B2GP-PLYP-D3(BJ)": 8.63, "CCSD(T)": 8.72}, "agreement": "They agree on its sign, and span 0.28 eV (3% of ωB97M-V's).", "of_which_eV": {"zero-point": -0.01, "spin–orbit": 0.0}}, "the_ion's_relaxation_from_the_neutral's_structure_in_ωB97M-V_eV": -0.36, "the_orbital_that_is_emptied_in_ωB97M-V": {"percent_on": {"O 2p": 75, "La 5d": 8, "La 5p": 4, "beyond the free atoms' filled and partly filled shells": 8}, "rms_radius_Å": 1.4, "without_that_electron_it_is_a": "doublet"}}, "attachment": {"vertical_electron_affinity": {"eV": {"ωB97M-V": 0.73, "PBE0-D3(BJ)": 0.87, "r²SCAN-D4": 0.81, "B2GP-PLYP-D3(BJ)": 0.81, "CCSD(T)": 0.83}, "agreement": "They agree on its sign, and span 0.14 eV (19% of ωB97M-V's).", "of_which_eV": {"spin–orbit": 0.0}}, "adiabatic_electron_affinity": {"eV": {"ωB97M-V": 0.67, "PBE0-D3(BJ)": 0.81, "r²SCAN-D4": 0.77, "B2GP-PLYP-D3(BJ)": 0.8, "CCSD(T)": 0.79}, "agreement": "They agree on its sign, and span 0.14 eV (21% of ωB97M-V's).", "of_which_eV": {"zero-point": 0.01, "spin–orbit": -0.01}}, "anion's_vertical_detachment_energy": {"eV": {"ωB97M-V": 0.84, "PBE0-D3(BJ)": 0.97, "r²SCAN-D4": 0.91, "B2GP-PLYP-D3(BJ)": 0.91, "CCSD(T)": 0.93}, "agreement": "They agree on its sign, and span 0.13 eV (15% of ωB97M-V's).", "of_which_eV": {"spin–orbit": 0.0}}, "the_extra_electron's_orbital_in_the_relaxed_anion_in_ωB97M-V": {"percent_on": {"La 6s": 59, "La 5d": 6, "beyond the free atoms' filled and partly filled shells": 34}, "rms_radius_Å": 3.2, "without_that_electron_it_is_a": "singlet"}}, "breaking": {"a_threshold_is": "The least energy that an electron has to bring, for two parts at rest in their lowest forms. An ion can appear later than that, since no barrier or rate of breaking is calculated, and attachment happens only at the molecule's resonances, which aren't calculated either. A negative threshold means that the step gives out energy. To break a bond into neutrals or an ion pair, an electron usually has to excite the molecule first, which can take several eV more than the energy given. Only the breaks that are listed were calculated, and another, such as one within a ligand or the loss of H2 or HX, may need less.", "breaks": [{"parts": [{"species": "LaF", "name": "lanthanum monofluoride", "spins": {"LaF": "singlet", "LaF⁺": "doublet", "LaF⁻": "doublet"}, "in_ωB97M-V_eV": {"adiabatic ionisation energy": 5.51, "adiabatic electron affinity": 0.64}}, {"species": "O", "name": "oxygen atom", "spins": {"O": "triplet", "O⁺": "quartet", "O⁻": "doublet"}, "in_ωB97M-V_eV": {"adiabatic ionisation energy": 13.79, "adiabatic electron affinity": 1.47}}], "thresholds": [{"bond dissociation energy at 0 K": "LaOF → LaF + O", "eV": {"ωB97M-V": 7.26, "PBE0-D3(BJ)": 7.17, "r²SCAN-D4": 7.35, "B2GP-PLYP-D3(BJ)": 7.27, "CCSD(T)": 7.34}, "agreement": "They agree on its sign, and span 0.18 eV (2% of ωB97M-V's).", "of_which_eV": {"zero-point": -0.06, "spin–orbit": -0.02}}, {"dissociative ionisation": "e⁻ + LaOF → LaF⁺ + O + 2 e⁻", "eV": {"ωB97M-V": 12.77, "PBE0-D3(BJ)": 12.73, "r²SCAN-D4": 12.93, "B2GP-PLYP-D3(BJ)": 12.88, "CCSD(T)": 12.98}, "agreement": "They agree on its sign, and span 0.25 eV (2% of ωB97M-V's).", "of_which_eV": {"zero-point": -0.05, "spin–orbit": -0.01}, "dissociation_energy_of_LaOF⁺_into_these_in_ωB97M-V_eV": 4.33}, {"dissociative ionisation": "e⁻ + LaOF → LaF + O⁺ + 2 e⁻", "eV": {"ωB97M-V": 21.05, "PBE0-D3(BJ)": 21.0, "r²SCAN-D4": 21.04, "B2GP-PLYP-D3(BJ)": 20.92, "CCSD(T)": 20.85}, "agreement": "They agree on its sign, and span 0.20 eV (1% of ωB97M-V's).", "of_which_eV": {"zero-point": -0.06, "spin–orbit": -0.02}, "dissociation_energy_of_LaOF⁺_into_these_in_ωB97M-V_eV": 12.61}, {"dissociative attachment": "e⁻ + LaOF → LaF⁻ + O", "eV": {"ωB97M-V": 6.62, "PBE0-D3(BJ)": 6.43, "r²SCAN-D4": 6.65, "B2GP-PLYP-D3(BJ)": 6.6, "CCSD(T)": 6.54}, "agreement": "They agree on its sign, and span 0.22 eV (3% of ωB97M-V's).", "of_which_eV": {"zero-point": -0.06, "spin–orbit": -0.07}, "dissociation_energy_of_LaOF⁻_into_these_in_ωB97M-V_eV": 7.3}, {"dissociative attachment": "e⁻ + LaOF → LaF + O⁻", "eV": {"ωB97M-V": 5.79, "PBE0-D3(BJ)": 5.81, "r²SCAN-D4": 5.86, "B2GP-PLYP-D3(BJ)": 5.89, "CCSD(T)": 5.95}, "agreement": "They agree on its sign, and span 0.16 eV (3% of ωB97M-V's).", "of_which_eV": {"zero-point": -0.06, "spin–orbit": -0.02}, "dissociation_energy_of_LaOF⁻_into_these_in_ωB97M-V_eV": 6.46}, {"ion pair": "e⁻ + LaOF → LaF⁺ + O⁻ + e⁻", "eV": {"ωB97M-V": 11.3, "PBE0-D3(BJ)": 11.36, "r²SCAN-D4": 11.44, "B2GP-PLYP-D3(BJ)": 11.5, "CCSD(T)": 11.59}, "agreement": "They agree on its sign, and span 0.29 eV (3% of ωB97M-V's).", "of_which_eV": {"zero-point": -0.05, "spin–orbit": -0.01}}]}, {"parts": [{"species": "LaO", "name": "lanthanum monoxide", "spins": {"LaO": "doublet", "LaO⁺": "singlet", "LaO⁻": "singlet"}, "in_ωB97M-V_eV": {"adiabatic ionisation energy": 5.11, "adiabatic electron affinity": 0.97}}, {"species": "F", "name": "fluorine atom", "spins": {"F": "doublet", "F⁺": "triplet", "F⁻": "singlet"}, "in_ωB97M-V_eV": {"adiabatic ionisation energy": 17.43, "adiabatic electron affinity": 3.34}}], "thresholds": [{"bond dissociation energy at 0 K": "LaOF → LaO + F", "eV": {"ωB97M-V": 6.2, "PBE0-D3(BJ)": 6.01, "r²SCAN-D4": 6.2, "B2GP-PLYP-D3(BJ)": 6.03, "CCSD(T)": 6.04}, "agreement": "They agree on its sign, and span 0.19 eV (3% of ωB97M-V's).", "of_which_eV": {"zero-point": -0.04, "spin–orbit": 0.01}}, {"dissociative ionisation": "e⁻ + LaOF → LaO⁺ + F + 2 e⁻", "eV": {"ωB97M-V": 11.32, "PBE0-D3(BJ)": 11.29, "r²SCAN-D4": 11.42, "B2GP-PLYP-D3(BJ)": 11.33, "CCSD(T)": 11.28}, "agreement": "They agree on its sign, and span 0.14 eV (1% of ωB97M-V's).", "of_which_eV": {"zero-point": -0.03, "spin–orbit": 0.0}, "dissociation_energy_of_LaOF⁺_into_these_in_ωB97M-V_eV": 2.88}, {"dissociative ionisation": "e⁻ + LaOF → LaO + F⁺ + 2 e⁻", "eV": {"ωB97M-V": 23.63, "PBE0-D3(BJ)": 23.44, "r²SCAN-D4": 23.72, "B2GP-PLYP-D3(BJ)": 23.4, "CCSD(T)": 23.36}, "agreement": "They agree on its sign, and span 0.36 eV (2% of ωB97M-V's).", "of_which_eV": {"zero-point": -0.04, "spin–orbit": 0.01}, "dissociation_energy_of_LaOF⁺_into_these_in_ωB97M-V_eV": 15.2}, {"dissociative attachment": "e⁻ + LaOF → LaO⁻ + F", "eV": {"ωB97M-V": 5.23, "PBE0-D3(BJ)": 5.11, "r²SCAN-D4": 5.4, "B2GP-PLYP-D3(BJ)": 5.09, "CCSD(T)": 5.02}, "agreement": "They agree on its sign, and span 0.38 eV (7% of ωB97M-V's).", "of_which_eV": {"zero-point": -0.04, "spin–orbit": 0.0}, "dissociation_energy_of_LaOF⁻_into_these_in_ωB97M-V_eV": 5.91}, {"dissociative attachment": "e⁻ + LaOF → LaO + F⁻", "eV": {"ωB97M-V": 2.87, "PBE0-D3(BJ)": 2.79, "r²SCAN-D4": 2.91, "B2GP-PLYP-D3(BJ)": 2.68, "CCSD(T)": 2.69}, "agreement": "They agree on its sign, and span 0.23 eV (8% of ωB97M-V's).", "of_which_eV": {"zero-point": -0.04, "spin–orbit": 0.01}, "dissociation_energy_of_LaOF⁻_into_these_in_ωB97M-V_eV": 3.54}, {"ion pair": "e⁻ + LaOF → LaO⁺ + F⁻ + e⁻", "eV": {"ωB97M-V": 7.98, "PBE0-D3(BJ)": 8.07, "r²SCAN-D4": 8.13, "B2GP-PLYP-D3(BJ)": 7.97, "CCSD(T)": 7.93}, "agreement": "They agree on its sign, and span 0.20 eV (3% of ωB97M-V's).", "of_which_eV": {"zero-point": -0.03, "spin–orbit": 0.0}}]}], "notes": ["In ωB97M-V the lowest dissociative ionisation here is e⁻ + LaOF → LaO⁺ + F + 2 e⁻, at 11.32 eV. It's the lowest in the other methods too.", "In ωB97M-V the lowest dissociative attachment here is e⁻ + LaOF → LaO + F⁻, at 2.87 eV. It's the lowest in the other methods too."]}, "structures": [{"species": "LaOF", "spin": "singlet", "starts_relaxed": {"by the learned potential": 8, "by DFT": 5}, "in_ωB97X-D3(BJ)": {"parts": [{"part": "La", "count": 1, "Hirshfeld_charge_e": 1.05}, {"part": "O", "count": 1, "distances_Å": {"La–O": 1.922}, "Hirshfeld_charge_e": -0.63}, {"part": "F", "count": 1, "distances_Å": {"La–F": 2.19}, "Hirshfeld_charge_e": -0.42}], "angles_degrees": {"F–La–O": [113]}, "zero_point_energy_eV": 0.09, "harmonic_wavenumbers_cm⁻¹": "161 488 807", "atoms_Å": "La 0.000 0.000 0.000; O -0.143 -1.901 0.243; F 1.795 0.842 0.928"}}, {"species": "LaOF⁺", "spin": "doublet", "⟨S²⟩_in_ωB97M-V": 0.76, "starts_relaxed": {"by the learned potential": 20, "by DFT": 8}, "in_ωB97X-D3(BJ)": {"parts": [{"part": "La", "count": 1, "Hirshfeld_charge_e": 1.57, "Hirshfeld_spin": 0.05}, {"part": "O", "count": 1, "distances_Å": {"La–O": 2.153}, "Hirshfeld_charge_e": -0.27, "Hirshfeld_spin": 0.94}, {"part": "F", "count": 1, "distances_Å": {"La–F": 2.057}, "Hirshfeld_charge_e": -0.3, "Hirshfeld_spin": 0.01}], "angles_degrees": {"F–La–O": [110]}, "zero_point_energy_eV": 0.08, "harmonic_wavenumbers_cm⁻¹": "111 572 609", "atoms_Å": "La 0.000 0.000 0.000; O -0.086 -2.150 0.076; F 1.829 0.666 0.665"}}, {"species": "LaOF⁻", "spin": "doublet", "⟨S²⟩_in_ωB97M-V": 0.75, "starts_relaxed": {"by the learned potential": 20, "by DFT": 8}, "in_ωB97X-D3(BJ)": {"parts": [{"part": "La", "count": 1, "Hirshfeld_charge_e": 0.15, "Hirshfeld_spin": 1.0}, {"part": "O", "count": 1, "distances_Å": {"La–O": 1.962}, "Hirshfeld_charge_e": -0.69, "Hirshfeld_spin": 0.0}, {"part": "F", "count": 1, "distances_Å": {"La–F": 2.248}, "Hirshfeld_charge_e": -0.46, "Hirshfeld_spin": 0.0}], "angles_degrees": {"F–La–O": [111]}, "zero_point_energy_eV": 0.082, "harmonic_wavenumbers_cm⁻¹": "163 423 742", "atoms_Å": "La 0.000 0.000 0.000; O -0.020 -1.929 0.358; F 1.837 0.953 0.877"}}], "notes_on_the_results": {"doubts": ["In ωB97M-V, LaF is a mixture of spins (⟨S²⟩ is 0.21, against 0.00 for a pure singlet), and no energy is corrected for that.", "In the reference determinant of B2GP-PLYP-D3(BJ), LaF⁻ is a mixture of spins (⟨S²⟩ is 0.90, against 0.75 for a pure doublet), which makes B2GP-PLYP-D3(BJ) less sure.", "In ωB97M-V the relaxed LaOF⁻ is 0.05 eV higher than at the neutral's structure, so it isn't that method's lowest form."]}, "run_times": ["search over shapes, conformers and spins, with the learned potential OrbMol-v2, 2 runs (2 to 3 atoms): 9 to 10 s each on 4 vCPUs (AMD EPYC).", "ωB97X-D3(BJ) relaxations of a neutral species, with its vibrations, and its single points in four functionals and with spin–orbit coupling, and its ions at that structure, its Hartree–Fock orbitals and its dipole in small fields, in PySCF, 5 runs (1 to 3 atoms): 14 to 340 s each on 4 vCPUs (AMD EPYC, Intel Xeon).", "CCSD(T) in a quadruple-zeta basis, in PySCF, 3 runs (3 atoms): 104 to 214 s each on 8 vCPUs (AMD EPYC, Intel Xeon).", "search over the ions' shapes, conformers and spins, with the learned potential OrbMol-v2 (3 atoms): 11 s on 4 vCPUs (Intel Xeon).", "ωB97X-D3(BJ) relaxations of a cation, with its vibrations, and its single points in four functionals and with spin–orbit coupling, in PySCF, 5 runs (1 to 3 atoms): 7 to 220 s each on 4 vCPUs (AMD EPYC).", "ωB97X-D3(BJ) relaxations of an anion, with its vibrations, and its single points in four functionals and with spin–orbit coupling, in PySCF, 5 runs (1 to 3 atoms): 10 to 229 s each on 4 vCPUs (AMD EPYC).", "CCSD(T) in a quadruple-zeta basis, in PySCF, 12 runs (1 to 2 atoms): 5 to 211 s each on 4 vCPUs (AMD EPYC)."]}